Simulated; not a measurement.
{"formula": "IrCu2", "space_group": "C2/m", "property": "Mössbauer parameters", "of": {"nucleus": "193Ir"}, "method": {"name": "r²SCAN", "program": "dft", "known_error": "These runs use's own PAW data, which differ from the ground state's."}, "notes": ["Spin–orbit coupling is left out, which can move the gradients at and beside Ir. In our tests it moved some heavy elements' by next to nothing, and Bi's in Bi₂Se₃ by over half.", "Where the asymmetry is near 1, the signs and Vzz's axis say little."], "values": {"sites": {"Ir": {"isomer_shift_mm_per_s": 0.45, "quadrupole_splitting_mm_per_s": 1.59, "Vzz_1e21_V_per_m2": 9.27, "asymmetry": 0.83, "Vzz_axis": "along a"}}}, "structure": {"cell": {"a": 8.706, "b": 2.694, "c": 7.072, "beta": 114.49}, "sites": [["Ir", "4i", 0.1607, 0, 0.072], ["Cu", "4i", 0.1708, 0, 0.5883], ["Cu", "4i", 0.4929, 0, 0.7262]], "relaxed_in": "r²SCAN", "starting_structure": "a calculated one from the Alexandria database"}, "ground_state": {"method": "r²SCAN", "program": "dft", "energy_above_hull_meV_per_atom": 48, "magnetic_order": "none"}, "notes_on_the_results": {"notes": ["The parameters are for atoms at rest. Velocities are for the γ ray of 73 keV. The splitting has the sign of eQVzz, for the ground level's tabulated quadrupole moment Q of +751 mb (Stone, IAEA, INDC(NDS)-0833, 2021).", "By Löwdin's projections in the DFT code, Ir's d orbitals hold 8.03 electrons, and dxy + dx²−y² − (dxz + dyz)/2 − dz² is +0.23, with z along the axis of Vzz. These counts move charge from anions to cations, so they compare only between sites with like neighbours, and to about 0.03 electron. A positive imbalance makes Vzz more positive, but uneven p orbitals, which aren't counted, often outweigh it.", "The isomer shift is against Ir metal, from the density at the nucleus by a straight line that is fitted to the measured shifts of 7 sites. So few sites make the known error itself unsure, and five of them are complex ions, which we calculated in salts of our own choice."]}, "run_times": {"this_property": ["r²SCAN single point with electric field gradients (6 atoms, 5,400 k-points): 28 s on 16 vCPUs (Intel Xeon).", "r²SCAN single point with electric field gradients on a coarser k-mesh as a check (6 atoms, 2,688 k-points): 3.1 min on 4 vCPUs (Intel Xeon).", "r²SCAN single point (6 atoms, 1,296 k-points): 44 s on 4 vCPUs (AMD EPYC).", "Together these used 23 vCPU-minutes."]}}